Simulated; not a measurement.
{"formula": "K2TlCdF5", "space_group": "Immm", "property": "spin–orbit splittings at the band edges", "method": {"name": "r²SCAN with spin–orbit coupling", "program": "dft", "known_error": "In our tests on 11 semiconductors with no atom heavier than tellurium, r²SCAN's split-off energies were typically 5% under the measured ones (in Carrier and Wei, arXiv:cond-mat/0403409), while its gaps are usually too narrow, and its spin splittings have had only one test against measurement (Sakano et al., arXiv:1205.3005)."}, "notes": ["The bands, and so the gap, were made self-consistent with spin–orbit coupling, with no atom moved.", "The crystal has an inversion, which with time reversal keeps every level twofold, so no band's spins are split.", "Coordinates of k are in the reciprocal axes of the conventional cell.", "The remaining notes are on the crystal's structure and ground state.", "Without spin–orbit coupling, the gap in r²SCAN of a halide of Tl or Pb is typically about 10% too narrow.", "With spin–orbit coupling a gap in r²SCAN is usually too narrow, so it needn't be nearer the real one than the gap without."], "structure": {"cell": {"a": 4.304, "b": 6.208, "c": 12.609}, "sites": [["K", "4i", 0, 0, 0.2883], ["Tl", "2b", 0, 0.5, 0.5], ["Cd", "2d", 0.5, 0, 0.5], ["F", "2c", 0.5, 0.5, 0], ["F", "8l", 0, 0.2562, 0.1294]], "relaxed_in": "r²SCAN", "starting_structure": "a calculated one from the Alexandria database"}, "values": {"r²SCAN_gap_without_the_coupling_eV": 4.74, "r²SCAN_gap_with_the_coupling_eV": 4.49, "valence_top_at": "zone-boundary point k = (0.5, 0.5, 0)", "conduction_bottom_at": "zone-boundary point k = (0, 0.5, 0.5)", "valence_spin_splitting_meV": 0, "valence_spin_splitting_coefficient_α_eV_Å": 0, "conduction_spin_splitting_meV": 0, "conduction_spin_splitting_coefficient_α_eV_Å": 0}, "ground_state": {"method": "r²SCAN", "program": "dft", "energy_above_hull_meV_per_atom": 39, "magnetic_order": "none"}, "notes_on_the_results": {"notes": ["Without the coupling, neither edge is a threefold level that lies clear of the other bands, so no split-off energy is given."]}, "run_times": {"this_property": ["r²SCAN+SOC single point with band energies (9 atoms, 72 k-points, with a search for the band edges over many further k-points): 8 s on 16 vCPUs (AMD EPYC)."]}}